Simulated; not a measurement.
{"formula": "AlTe", "space_group": "P6_3/mmc", "property": "lattice thermal conductivity", "of": {"temperature_K": 300}, "method": {"name": "the phonons' Boltzmann equation with three-phonon, four-phonon and isotope scattering, and wave-like tunnelling between branches, on forces from r²SCAN+rVV10", "program": "The DFT code, phono3py 4.13 and FourPhonon 1.3, with our own scripts for the force constants", "known_error": "In our test of r²SCAN+rVV10 near 300 K on 14 crystals of layers or chains, and none of molecules, it was typically a factor of 1.4 from the measured value, and mostly too high."}, "notes": ["The conductivity is a mean over directions, for the perfect lattice as it is at 0 K, whether or not that survives to this temperature.", "The force constants were fitted to the forces in 78 randomly displaced supercells, with Born charges found by perturbation theory with r²SCAN.", "Across weak bonds the value is the least sure: in three layered crystals, other random supercells moved it by 11 to 24%, and the ratio of the best direction to the worst by up to 37%.", "The strongest bonds set the cubic forces' share, which says little of a loosely held atom.", "The carriers' medians are weighted by the heat that each mode carries, and that of the free path needn't be the product of the other two. These medians follow whichever modes still carry the heat, so more scattering can raise them.", "The carriers' speed along a direction is only its part that way, and the figures that name no direction are of the mean.", "Branches are counted from the lowest at each wavevector.", "The phonons' mesh has 1,445 wavevectors, and a listed mode's share of the heat is that of all its equivalent wavevectors together. The modes nearest Γ also stand for the longer waves that the mesh misses, so their shares, and those of the lowest frequencies, depend on the mesh.", "The grains' walls are taken to scatter every phonon. The values by axis within one grain include tunnelling.", "Wavevectors q are in the reciprocal axes of the conventional cell.", "The values leave out spin–orbit coupling.", "The remaining notes are on the crystal's structure and ground state.", "Without spin–orbit coupling, a narrow gap in r²SCAN+rVV10 of a compound of Sb, Te, Hg or Tl can be too wide as well as too narrow."], "structure": {"cell": {"a": 4.08, "c": 17.404}, "sites": [["Al", "4f", "1/3", "2/3", 0.1764], ["Te", "4f", "1/3", "2/3", 0.6035]], "relaxed_in": "r²SCAN+rVV10", "starting_structure": "a calculated one, made by putting other elements into a structure from the Materials Project or the Crystallography Open Database and relaxing it with the learned potential PET-OMat"}, "values": {"conductivity_W_per_m_K": 17, "conductivity_by_axis_W_per_m_K": {"a": 24, "b": 24, "c": 1.8}, "isotopically_pure_conductivity_W_per_m_K": 19, "conductivity_in_100_nm_grains_W_per_m_K": 7.7, "conductivity_by_axis_within_one_100_nm_grain_W_per_m_K": {"a": 11, "b": 11, "c": 0.84}, "frequency_below_which_heat_is_carried_in_100_nm_grains_cm-1": {"50%": 66, "90%": 93}, "percent_of_heat_by_the_lowest_three_branches_in_100_nm_grains": 27, "lattice_thermal_diffusivity_mm2_per_s": 14, "isochoric_heat_capacity_MJ_per_m3_K": 1.21, "heat_carriers": {"median_free_path_nm": 100, "median_speed_km_per_s": 1.9, "median_lifetime_ps": 48, "percent_of_heat_capacity_that_carries_half_the_heat": 4.1}, "heat_carriers_along_the_best_direction": {"median_speed_km_per_s": 1.6, "median_lifetime_ps": 48, "percent_of_heat_capacity_that_carries_half_the_heat": 2.7}, "heat_carriers_along_the_worst_direction": {"median_speed_km_per_s": 0.8, "median_lifetime_ps": 65, "percent_of_heat_capacity_that_carries_half_the_heat": 0.38}, "frequency_below_which_heat_is_carried_cm-1": {"50%": 54, "90%": 86}, "percent_of_heat_by_frequency_cm-1": {"0 to 20": 8, "20 to 30": 18, "30 to 40": 8, "40 to 50": 12, "50 to 60": 11, "60 to 70": 13, "70 to 80": 13, "80 to 90": 11, "90 to 100": 3, "over 100": 4}, "percent_of_heat_by_branch": {"1": 8, "2": 12, "3": 11, "4": 18, "5": 13, "6": 9, "7 to 24": 29}, "modes_that_carry_the_most_heat": [{"branch": 4, "at": "q = (1/17, 0, 0)", "equivalent_wavevectors": 6, "frequency_cm-1": 23, "speed_km_per_s": 4.1, "lifetime_ps": 400, "percent_of_heat": 5.5}, {"branch": 4, "at": "q = (1/17, 0, 1/5)", "equivalent_wavevectors": 12, "frequency_cm-1": 24, "speed_km_per_s": 3.9, "lifetime_ps": 180, "percent_of_heat": 3.8}, {"branch": 2, "at": "q = (1/17, 0, 0)", "equivalent_wavevectors": 6, "frequency_cm-1": 14, "speed_km_per_s": 2.4, "lifetime_ps": 560, "percent_of_heat": 2.7}, {"branch": 2, "at": "q = (1/17, 0, 1/5)", "equivalent_wavevectors": 12, "frequency_cm-1": 15, "speed_km_per_s": 2.3, "lifetime_ps": 240, "percent_of_heat": 1.9}, {"branch": 5, "at": "q = (1/17, 1/17, 1/5)", "equivalent_wavevectors": 12, "frequency_cm-1": 39, "speed_km_per_s": 3.5, "lifetime_ps": 100, "percent_of_heat": 1.3}, {"branch": 2, "at": "q = (1/17, 1/17, 1/5)", "equivalent_wavevectors": 12, "frequency_cm-1": 26, "speed_km_per_s": 2.6, "lifetime_ps": 170, "percent_of_heat": 1.2}, {"branch": 2, "at": "q = (1/17, 1/17, 0)", "equivalent_wavevectors": 6, "frequency_cm-1": 25, "speed_km_per_s": 2.6, "lifetime_ps": 230, "percent_of_heat": 0.9}, {"branch": 5, "at": "q = (1/17, 0, 2/5)", "equivalent_wavevectors": 12, "frequency_cm-1": 27, "speed_km_per_s": 3.4, "lifetime_ps": 66, "percent_of_heat": 0.9}], "heat_capacity_weighted_anharmonic_linewidth_percent_of_frequency": 0.5, "cubic_forces_at_classical_thermal_displacements_percent_of_harmonic": 17, "four_phonon_percent_of_heat_carrying_phonons_scattering": 15, "tunnelling_percent_of_conductivity": 0}, "ground_state": {"method": "r²SCAN+rVV10", "program": "dft", "energy_above_hull_meV_per_atom": 2, "magnetic_order": "none"}, "notes_on_the_results": {"notes": ["The conductivity would be 33% higher without four-phonon scattering, and 12% lower in the relaxation-time approximation. The rise without four-phonon scattering is more than those collisions' share suggests, partly since it rests on modes with little other scattering, which are sampled coarsely.", "Our own correction for the longest sound waves, which phono3py's mesh samples poorly, gives 7% of the conductivity.", "By the fitted force constants, the lowest optical mode at Γ is 18 cm⁻¹, moving the atoms mostly perpendicular to c, with 83% of its kinetic energy on Te and 17% on Al; and the lowest mode of the waves that double the cell, at A, is 13 cm⁻¹, moving the atoms mostly perpendicular to c, with 83% of its kinetic energy on Te and 17% on Al. Under 40 cm⁻¹ the fit can be off by tens of cm⁻¹, and can hide a weak instability. A mode can be low because its atoms are heavy, so these shares needn't show which atom is held most loosely.", "A separate calculation of its harmonic spectrum, by frozen waves, found no imaginary mode at its own wavevectors."]}, "run_times": {"this_property": ["Drawing of randomly displaced supercells: 1 s on 4 vCPUs (Intel Xeon).", "r²SCAN+rVV10 single point, 64 runs: from 7 s (40 atoms, 4 k-points) to 24 s (40 atoms, 24 k-points) on 16 vCPUs, summing to 9.8 min.", "r²SCAN+rVV10 single point, 18 runs: from 15 s (32 atoms, 4 k-points) to 20 s (24 atoms, 9 k-points) on 4 vCPUs (AMD EPYC), summing to 5.1 min.", "r²SCAN DFPT permittivity and Born charges with their ground state (8 atoms, 98 k-points, 243-point k-mesh for the density and further k-points of its own for the field's response): 27 s on 16 vCPUs (AMD EPYC).", "phono3py and FourPhonon, phonon Boltzmann transport with three-phonon scattering and randomly sampled four-phonon processes, after a fit of force constants to given forces (8 atoms, 1,445 three-phonon q-points): 4.1 min on 16 vCPUs (AMD EPYC).", "Together these used 4.2 vCPU-hours."]}}